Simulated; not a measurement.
{"formula": "Ag2CdSnSe2S2", "space_group": "Fmm2", "property": "point defect", "of": {"defect": "Cd vacancy"}, "method": {"name": "DD-RSH-CAM supercell at one k-point, with the atoms held where r²SCAN+rVV10 left them after a search in PBEsol, and corrected for its size", "program": "VASP 6.6.1, with our DFT code for the band gap and the permittivities, and pydefect 0.10.1 for the correction"}, "notes": ["Those differ slightly, which adds to the error of any difference between the runs, and can by itself fail a check.", "VASP then ran DD-RSH-CAM on three of the defect's structures and on the perfect cell, with the atoms held. Those are the states that were stable in r²SCAN or might become so, and the hybrid hasn't tested any other charge. The valence-band top is the perfect cell's highest level, moved by r²SCAN's step from its k-point to the true top, and the gap of 1.2 eV is DD-RSH-CAM's by our DFT code. These values leave out spin–orbit coupling, which hardly changes the ground state's gap. DD-RSH-CAM's share of exact exchange falls from 100% at short range to 12% at long range, which is the inverse of the crystal's electronic permittivity, and is half way between at 0.4 Å.", "Only the nearest neighbours are listed, so longer bonds may be left out.", "The remaining notes are on the crystal's structure and ground state.", "r²SCAN+rVV10 puts Cu's and Ag's filled d levels too high, so such a compound's gap is typically 0.6 to 1.1 eV too narrow, and can close."], "caution": "Some of these results are doubtful; see the notes after them.", "values": {"host_band_gap_eV": 1.21, "stable_charges": [0, -2], "further_charges_may_be_stable": true, "transition_levels": [{"charges": "0/-2", "above_valence_band_eV": 0.58, "below_conduction_band_eV": 0.63}]}, "structure": {"cell": {"a": 8.147, "b": 8.372, "c": 12.096}, "sites": [["Ag", "8b", 0.25, 0.25, 0], ["Cd", "4a", 0, 0, 0.2307], ["Sn", "4a", 0, 0, 0.7364], ["Se", "8c", 0, 0.2445, 0.8604], ["S", "8d", 0.2376, 0, 0.6143]], "relaxed_in": "r²SCAN+rVV10", "starting_structure": "a calculated one from the Open Quantum Materials Database"}, "ground_state": {"method": "r²SCAN+rVV10", "program": "our DFT code", "energy_above_hull_meV_per_atom": 24, "magnetic_order": "none"}, "notes_on_the_results": {"notes": ["Charges from +2 to −2 were calculated, in a supercell of 48 atoms whose images lie 11.1 Å apart. There, at one mean-value k-point, away from Γ, VASP relaxed 21 defect structures with PBEsol, and then, with r²SCAN+rVV10, the best at each charge that the defect held. A relaxation stops, often at its first step in the second functional, once it is predicted to gain under 4 meV more in the first or 8 meV in the second, and that gain is counted. One that runs out of steps may have up to 50 meV left. The size correction (after Kumagai and Oba) uses a static permittivity of 9.5 to 10.8 by axis, from our DFT code's perturbation theory with r²SCAN. That functional gives this crystal a direct gap of only 0.35 eV, so the permittivity is a rough one, from a coarse k-mesh that avoids the points of high symmetry.", "As the Fermi level rises through the gap, the defect's charge goes from 0 to −2. (0/−2) lies 0.58 eV above the valence-band top and 0.63 eV below the conduction-band bottom. It takes more than one electron at once, but there the charge −1 lies 0.03 eV higher, so near that a negative U isn't shown. No positive state was found to be stable in the gap.", "Counting from the valence-band top, the study from r²SCAN+rVV10's energies, in HSE06's gap of 0.9 eV, has (0/−1) at 0.25 eV; (−1/−2) at 0.30 eV. That puts (0/−1) 0.65 eV and (−1/−2) 0.61 eV below HSE06's conduction-band bottom.", "At a charge of −2, its 2 nearest S (at first 2.56 Å away) move about 0.1 Å inwards, and its 2 nearest Se (at first 2.65 Å away) move about 0.35 Å inwards. At a charge of 0, one Se atom nearby moves 1.1 Å towards the site, and then has 1 S at 2.24 Å and 1 Sn at 2.67 Å.", "At a charge of +2 at least one starting structure didn't settle, or rearranged the whole cell, and is left out. At a charge of 0 or above, the vacancy's holes can bond the anions around it in many ways. So further starting structures brought those anions together, or moved one towards the empty site. The most promising new structures, if any, were also relaxed in r²SCAN+rVV10, and count where it finds them clearly lower. A still lower one isn't ruled out."], "on_the_method": {"known_error": "This sort of defect wasn't checked systematically, but donors' levels deeper than 0.1 eV were 0.4 eV from measured ones on average, and anion vacancies' 0.2 eV."}}, "run_times": {"this_property": ["Our DFT code, r²SCAN DFPT permittivity and Born charges with their ground state (8 atoms, 180 k-points, further k-points of its own for the field's response): 62 s on 16 vCPUs (AMD EPYC).", "Our DFT code, RPA@r²SCAN dielectric matrix at one q-point with its ground state (8 atoms, 4 k-points, 860 empty bands, 150 eV screening cutoff): 32 s on 16 vCPUs (AMD EPYC).", "Our DFT code, DD-RSH-CAM single point (8 atoms, 75 k-points): 71 s on 16 vCPUs (AMD EPYC).", "Our DFT code, DD-RSH-CAM's screened stand-in single point with band energies (8 atoms, 75 k-points, bands at 1 k-point): 90 s on 16 vCPUs (AMD EPYC).", "Our DFT code, r²SCAN single point, 2 runs (8 atoms): 11 s (45 k-points) and 28 s (180 k-points) on 4 vCPUs (AMD EPYC).", "Our DFT code, r²SCAN single point with band energies, 3 runs (8 atoms, 128 k-points): from 12 s (bands at 4 k-points) to 45 s (bands at 110 k-points) on 4 vCPUs (AMD EPYC), summing to 77 s.", "Our DFT code, HSE06 single point with band energies (8 atoms, 75 k-points, bands at 1 k-point): 93 s on 16 vCPUs (AMD EPYC).", "Our DFT code, HSE06 single point (8 atoms, 75 k-points): 62 s on 16 vCPUs (AMD EPYC).", "Our DFT code, r²SCAN single point with band energies (8 atoms, 5×5×5 k-mesh, bands at 4 k-points): 15 s on 4 vCPUs (AMD EPYC).", "Our DFT code, r²SCAN DFPT permittivity and Born charges with their ground state (8 atoms, 45 k-points): 8.3 min on 4 vCPUs (AMD EPYC).", "Our DFT code, r²SCAN DFPT Γ-point phonons with their ground state (8 atoms, 45 k-points): 12 min on 16 vCPUs (AMD EPYC).", "pydefect, finite-size charge corrections, 18 runs: 2 to 3 s each on 4 vCPUs, summing to 39 s.", "Its runs, timed or not, include those on the perfect crystal, and the semilocal search for the defect's structures."]}}